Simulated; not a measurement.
{"material": "ZrPd₃ on N-terminated diamond(001)", "family": "contacts to diamond", "design": {"semiconductor": "diamond", "face": "(001)", "contact": "ZrPd3", "termination": "N"}, "name": "ZrPd₃ on N-terminated diamond(001)", "semiconductor": "diamond", "semiconductor_face": "(001)", "contact": "ZrPd3", "contact_structure": "relaxed from COD 1523504", "contact_space_group": "P6_3/mmc", "spin": "none, so any magnetic order is left out", "terminating_element": "N", "segregated_element": null, "method": "Periodic cells of alternating semiconductor and contact, each with two interfaces and its own orientation of the contact, which takes the strain. The learned potential PET-MAD chose each cell's endings and arrangement. Our DFT code then relaxed all but the semiconductor's middle in r²SCAN (PAW, 480 eV). A barrier joins r²SCAN's Fermi level to the bulk's HSE06 band edges through the electrostatic potential in that middle, with spin–orbit coupling in the valence edge. It and the interface energy are means of the cell's two interfaces. The interface energy is against the bulk semiconductor and the strained contact, whose strain energy is the learned potential's, at the chemical potentials given, which are in the middle of any range that is left free, and against the pure element for any added atoms. That with no reservoir has each cell at the potentials that favour it least, of those that the two crystals allow. A relaxation has settled once its forces are under 0.12 eV/Å and the next step promises under 0.03 eV, or once they are under 0.35 eV/Å and two steps have gained under 0.03 eV.", "check_against_measurements": {"summary": "This method failed its comparison with measurements on such contacts. Against published hole barriers of 38 contacts on bare or terminated diamond, it was 0.62 eV off (root mean square), and 0.31 eV too high on average. The difference between two contacts or terminations was 0.66 eV off, which ties with the 0.67 eV of predicting none. Compounds and interface energies are unchecked. That comparison came before terminated faces were made to keep their order, and a rerun of most of those cases was no better. The calculated gap is 5.30 eV, against a measured 5.47 (as quoted by Baumann and Nemanich, Journal of Applied Physics 83, 2072, 1998). So these values are this method's, and aren't known to be a real contact's.", "properties": {}}, "notes": ["with one cell, the barrier is that of the arrangement found, and another search could give a different one", "every interface is clean and at 0 K; the search lets the outer 3 to 4 Å of each crystal mix, which for a reactive metal can take up most or all of the contact, as that may be only 11 Å thick", "the search is short and can miss the lowest arrangement, and the barriers have no image lowering or band bending", "the k-mesh is shifted to leave out the zone's centre, so states at a band's very edge aren't sampled; a negative barrier means that the Fermi level lies in the band, and its size is rough", "VASP supplied the band edges' small steps from the k-mesh to the true extrema, and the spin–orbit shift", "each face has one terminating atom for each of its outer atoms, and the search favoured arrangements that keep that layer on it under the contact"], "electron_barrier_eV": 3.27, "hole_barrier_eV": 2.02, "hse06_band_gap_eV": 5.3, "interface_energy_J_per_m2": 3.49, "interface_energy_with_no_reservoir_J_per_m2": 3.89, "values_are": "means over the cells", "cells_without_a_result": 0, "barrier_standard_error_eV": 0.17, "barrier_standard_error_is": "from the 0.17 eV by which such a contact's cells usually scatter", "chemical_potentials_against_the_elements_eV": {"C": 0.0, "Zr": -1.72, "Pd": -0.57}, "cells": [{"contact_face": "(10-11)", "contact_strains_percent": [1.3, -4.9], "area_angstrom2": 57.1, "formula": "C153N18Pd40Zr15", "electron_barrier_eV": 3.27, "hole_barrier_eV": 2.02, "interface_energy_J_per_m2": 3.49, "k_mesh": [6, 4, 1], "largest_force_eV_per_angstrom": 0.08, "relaxation_settled": true, "thickest_mixed_layer_angstrom": 0.0, "contact_atoms": 55, "contact_atoms_over_3.6_angstrom_from_the_semiconductors": 40, "structure_from_the_learned_potential": {"lattice_angstrom": [[2.518, 5.035, 0.0], [-10.071, 2.518, 0.0], [-4.429, 2.435, 32.949]], "species": ["Pd", "Pd", "Pd", "Zr", "Pd", "Pd", "Pd", "Pd", "Pd", "Pd", "Pd", "Pd", "Zr", "Pd", "Zr", "Zr", "N", "N", "N", "N", "N", "N", "N", "N", "N", "C", "C", "C", "C", "C", "C", "C", "C", "C", "C", "C", "C", "C", "C", "C", "C", "C", "C", "C", "C", "C", "C", "C", "C", "C", "C", "C", "C", "C", "C", "C", "C", "C", "C", "C", "C", "C", "C", "C", "C", "C", "C", "C", "C", "C", "C", "C", "C", "C", "C", "C", "C", "C", "C", "C", "C", "C", "C", "C", "C", "C", "C", "C", "C", "C", "C", "C", "C", "C", "C", "C", "C", "C", "C", "C", "C", "C", "C", "C", "C", "C", "C", "C", "C", "C", "C", "C", "C", "C", "C", "C", "C", "C", "C", "C", "C", "C", "C", "C", "C", "C", "C", "C", "C", "C", "C", "C", "C", "C", "C", "C", "C", "C", "C", "C", "C", "C", "C", "C", "C", "C", "C", "C", "C", "C", "C", "C", "C", "C", "C", "C", "C", "C", "C", "C", "C", "C", "C", "C", "C", "C", "C", "C", "C", "C", "C", "C", "C", "C", "C", "C", "C", "C", "N", "N", "N", "N", "N", "N", "N", "N", "N", "Zr", "Zr", "Pd", "Zr", "Pd", "Pd", "Pd", "Pd", "Pd", "Pd", "Zr", "Pd", "Pd", "Pd", "Pd", "Pd", "Zr", "Zr", "Pd", "Pd", "Pd", "Zr", "Pd", "Pd", "Pd", "Zr", "Pd", "Pd", "Pd", "Pd", "Pd", "Pd", "Zr", "Zr", "Pd", "Pd", "Pd", "Zr", "Pd"], "cartesian_positions_angstrom": [[1.048, 5.268, -12.543], [-0.233, 2.836, -12.408], [-6.816, 6.307, -12.28], [-2.896, 2.757, -12.208], [-1.7, 5.225, -12.161], [-8.112, 3.827, -12.101], [-4.413, 5.122, -11.801], [-5.65, 2.526, -11.74], [-2.494, 1.099, -10.246], [1.517, 3.564, -10.228], [-5.574, 6.958, -10.065], [-1.236, 3.65, -9.919], [-6.538, 4.197, -9.758], [-3.928, 3.64, -9.673], [0.07, 1.224, -9.346], [-2.606, 6.188, -9.335], [-6.288, 2.562, -7.997], [1.257, 2.522, -7.972], [-1.274, 5.042, -7.965], [-1.228, 2.494, -7.97], [1.31, 5.036, -7.979], [-3.824, 2.474, -7.949], [-8.811, 2.541, -7.94], [-3.78, 5.037, -7.95], [-6.294, 5.075, -7.898], [0.028, 5.039, -7.186], [-2.514, 2.494, -7.171], [-7.551, 2.525, -7.148], [-7.554, 5.042, -7.122], [-5.042, 5.052, -7.123], [0.01, 2.54, -7.113], [-2.513, 5.002, -7.095], [-5.054, 2.544, -7.098], [-7.559, 7.536, -7.094], [-2.518, 1.247, -6.248], [0.009, 3.785, -6.229], [-7.551, 3.783, -6.228], [-2.525, 3.756, -6.23], [-5.028, 6.298, -6.22], [-5.044, 3.786, -6.215], [-2.533, 6.293, -6.209], [0.009, 1.263, -6.205], [-7.558, 6.29, -6.207], [-1.264, 3.771, -5.348], [-6.293, 6.294, -5.33], [-6.305, 3.779, -5.33], [-3.775, 1.254, -5.344], [-1.258, 1.258, -5.345], [-3.783, 3.778, -5.334], [-8.801, 3.782, -5.334], [1.259, 3.78, -5.326], [-3.778, 6.293, -5.328], [-6.298, 5.036, -4.449], [-1.262, 5.03, -4.453], [-6.296, 2.512, -4.448], [-3.774, 2.518, -4.454], [1.26, 2.522, -4.446], [1.261, 5.037, -4.449], [-1.26, 2.519, -4.452], [-8.808, 2.516, -4.449], [-3.771, 5.04, -4.442], [-7.553, 2.518, -3.561], [-7.553, 5.036, -3.561], [-5.036, 2.518, -3.561], [-5.036, 5.036, -3.561], [-2.518, 2.518, -3.561], [-2.518, 5.036, -3.561], [0.0, 0.0, -3.561], [0.0, 2.518, -3.561], [0.0, 5.036, -3.561], [-7.553, 3.777, -2.67], [-7.553, 6.294, -2.67], [-5.036, 3.777, -2.67], [-5.036, 6.294, -2.67], [-2.518, 3.777, -2.67], [-5.036, 1.259, -2.67], [0.0, 1.259, -2.67], [0.0, 3.777, -2.67], [-2.518, 1.259, -2.67], [-3.777, 6.294, -1.78], [-6.294, 3.777, -1.78], [-3.777, 1.259, -1.78], [-3.777, 3.777, -1.78], [-1.259, 1.259, -1.78], [-1.259, 3.777, -1.78], [-6.294, 6.294, -1.78], [-8.812, 3.777, -1.78], [1.259, 3.777, -1.78], [-6.294, 2.518, -0.89], [-6.294, 5.036, -0.89], [-3.777, 2.518, -0.89], [-3.777, 5.036, -0.89], [-1.259, 2.518, -0.89], [-1.259, 5.036, -0.89], [-8.812, 2.518, -0.89], [1.259, 2.518, -0.89], [1.259, 5.036, -0.89], [-2.518, 5.036, 0.0], [-5.036, 2.518, 0.0], [0.0, 5.036, 0.0], [-2.518, 2.518, 0.0], [0.0, 0.0, 0.0], [0.0, 2.518, 0.0], [-5.036, 5.036, 0.0], [-7.553, 2.518, 0.0], [-7.553, 5.036, 0.0], [-2.518, 6.294, 0.89], [-5.036, 3.777, 0.89], [-2.518, 1.259, 0.89], [-2.518, 3.777, 0.89], [0.0, 1.259, 0.89], [0.0, 3.777, 0.89], [-5.036, 6.294, 0.89], [-7.553, 3.777, 0.89], [-7.553, 6.294, 0.89], [-1.259, 3.777, 1.78], [-3.777, 1.259, 1.78], [1.259, 3.777, 1.78], [-1.259, 1.259, 1.78], [-6.294, 6.294, 1.78], [-8.812, 3.777, 1.78], [-3.777, 3.777, 1.78], [-3.777, 6.294, 1.78], [-6.294, 3.777, 1.78], [-1.259, 5.036, 2.67], [-3.777, 2.518, 2.67], [1.259, 5.036, 2.67], [-1.259, 2.518, 2.67], [-8.812, 2.518, 2.67], [1.259, 2.518, 2.67], [-3.777, 5.036, 2.67], [-6.294, 2.518, 2.67], [-6.294, 5.036, 2.67], [0.0, 2.518, 3.561], [0.0, 5.036, 3.561], [-7.553, 5.036, 3.561], [0.0, 0.0, 3.561], [-5.036, 5.036, 3.561], [-7.553, 2.518, 3.561], [-2.518, 2.518, 3.561], [-2.518, 5.036, 3.561], [-5.036, 2.518, 3.561], [-7.552, 6.302, 4.436], [-0.012, 1.26, 4.446], [-7.549, 3.766, 4.435], [-0.009, 3.777, 4.441], [-2.523, 3.782, 4.456], [-2.528, 1.259, 4.456], [-5.032, 3.775, 4.453], [-5.03, 6.293, 4.453], [-2.52, 6.3, 4.461], [-8.813, 3.77, 5.309], [-1.275, 1.249, 5.334], [1.252, 3.778, 5.314], [-6.29, 6.293, 5.318], [-1.262, 3.776, 5.347], [-6.292, 3.775, 5.324], [-3.78, 3.78, 5.354], [-3.772, 6.308, 5.358], [-3.781, 1.266, 5.36], [-8.801, 5.034, 6.169], [-1.262, 2.503, 6.202], [-8.816, 2.52, 6.202], [-6.289, 5.038, 6.186], [1.247, 5.023, 6.224], [-6.298, 2.533, 6.227], [-3.792, 2.529, 6.243], [-3.779, 5.05, 6.258], [-1.26, 5.04, 6.266], [-7.548, 5.043, 7.057], [0.037, 2.503, 7.063], [-7.556, 7.539, 7.104], [-7.567, 2.552, 7.124], [-2.546, 2.517, 7.123], [-5.064, 5.054, 7.143], [-2.514, 5.03, 7.172], [-5.046, 2.558, 7.174], [0.007, 5.001, 7.189], [-7.573, 6.299, 7.878], [0.01, 1.222, 7.888], [-7.54, 3.823, 7.91], [-2.506, 3.761, 7.948], [-5.065, 6.334, 7.94], [-5.054, 3.822, 7.967], [0.024, 3.694, 7.975], [-2.504, 1.253, 8.002], [-2.581, 6.308, 8.024], [-1.058, 2.336, 9.285], [-7.712, 5.179, 9.617], [-3.774, 1.356, 9.795], [-4.024, 6.468, 9.778], [-9.027, 2.784, 9.912], [-2.849, 4.078, 10.051], [-5.431, 3.847, 10.092], [1.536, 4.855, 11.622], [0.345, 2.315, 11.628], [-6.153, 5.975, 11.897], [-1.125, 4.738, 12.012], [-2.341, 2.178, 12.017], [-7.371, 3.45, 11.985], [-5.04, 2.111, 12.299], [-3.864, 4.608, 12.384], [-9.435, 3.052, 13.776], [-8.151, 5.595, 13.769], [-4.583, 6.716, 14.16], [0.481, 5.446, 14.218], [-5.848, 4.188, 14.183], [-0.783, 2.93, 14.205], [-3.487, 2.82, 14.525], [-2.207, 5.341, 14.578], [-6.597, 6.269, 16.021], [-7.849, 3.796, 16.044], [-0.471, 1.145, 16.394], [-4.263, 4.899, 16.353], [-5.529, 2.382, 16.381], [0.787, 3.657, 16.394], [-3.18, 0.992, 16.753], [-1.904, 3.559, 16.742], [-6.266, 4.509, 18.189], [-7.534, 1.988, 18.316], [-3.933, 3.076, 18.592], [-8.961, 4.398, 18.589], [-2.738, 5.581, 18.549], [-7.719, 6.927, 18.562], [-0.374, 4.249, 19.037], [-1.573, 1.74, 19.007]]}, "structure_relaxed_in_r2scan": {"lattice_angstrom": [[2.518, 5.035, 0.0], [-10.071, 2.518, 0.0], [-4.408, 2.323, 32.906]], "species": ["Pd", "Pd", "Pd", "Zr", "Pd", "Pd", "Pd", "Pd", "Pd", "Pd", "Pd", "Pd", "Zr", "Pd", "Zr", "Zr", "N", "N", "N", "N", "N", "N", "N", "N", "N", "C", "C", "C", "C", "C", "C", "C", "C", "C", "C", "C", "C", "C", "C", "C", "C", "C", "C", "C", "C", "C", "C", "C", "C", "C", "C", "C", "C", "C", "C", "C", "C", "C", "C", "C", "C", "C", "C", "C", "C", "C", "C", "C", "C", "C", "C", "C", "C", "C", "C", "C", "C", "C", "C", "C", "C", "C", "C", "C", "C", "C", "C", "C", "C", "C", "C", "C", "C", "C", "C", "C", "C", "C", "C", "C", "C", "C", "C", "C", "C", "C", "C", "C", "C", "C", "C", "C", "C", "C", "C", "C", "C", "C", "C", "C", "C", "C", "C", "C", "C", "C", "C", "C", "C", "C", "C", "C", "C", "C", "C", "C", "C", "C", "C", "C", "C", "C", "C", "C", "C", "C", "C", "C", "C", "C", "C", "C", "C", "C", "C", "C", "C", "C", "C", "C", "C", "C", "C", "C", "C", "C", "C", "C", "C", "C", "C", "C", "C", "C", "C", "C", "C", "C", "N", "N", "N", "N", "N", "N", "N", "N", "N", "Zr", "Zr", "Pd", "Zr", "Pd", "Pd", "Pd", "Pd", "Pd", "Pd", "Zr", "Pd", "Pd", "Pd", "Pd", "Pd", "Zr", "Zr", "Pd", "Pd", "Pd", "Zr", "Pd", "Pd", "Pd", "Zr", "Pd", "Pd", "Pd", "Pd", "Pd", "Pd", "Zr", "Zr", "Pd", "Pd", "Pd", "Zr", "Pd"], "cartesian_positions_angstrom": [[1.018, 5.352, -12.503], [-0.291, 2.923, -12.331], [-6.814, 6.417, -12.232], [-2.94, 2.84, -12.24], [-1.71, 5.297, -12.095], [-8.134, 3.944, -12.106], [-4.408, 5.216, -11.802], [-5.689, 2.611, -11.786], [-2.504, 1.233, -10.23], [1.468, 3.599, -10.235], [-5.414, 7.136, -10.104], [-1.206, 3.767, -9.761], [-6.459, 4.498, -9.923], [-3.942, 3.669, -9.703], [0.049, 1.195, -9.385], [-2.673, 6.267, -9.364], [-6.28, 2.552, -7.972], [1.243, 2.506, -7.982], [-1.298, 5.037, -7.975], [-1.23, 2.495, -7.991], [1.305, 5.034, -7.98], [-3.824, 2.477, -7.957], [-8.813, 2.524, -7.956], [-3.768, 5.049, -7.947], [-6.294, 5.061, -7.917], [0.012, 5.04, -7.18], [-2.526, 2.496, -7.17], [-7.552, 2.528, -7.153], [-7.557, 5.034, -7.142], [-5.044, 5.051, -7.129], [0.01, 2.543, -7.125], [-2.521, 5.003, -7.101], [-5.046, 2.546, -7.098], [-7.55, 7.523, -7.112], [-2.518, 1.254, -6.256], [0.005, 3.79, -6.244], [-7.554, 3.777, -6.233], [-2.52, 3.754, -6.234], [-5.032, 6.304, -6.234], [-5.035, 3.792, -6.215], [-2.523, 6.295, -6.21], [0.003, 1.258, -6.22], [-7.559, 6.281, -6.221], [-1.256, 3.772, -5.352], [-6.294, 6.294, -5.343], [-6.297, 3.782, -5.339], [-3.775, 1.257, -5.346], [-1.26, 1.257, -5.35], [-3.777, 3.774, -5.338], [-8.811, 3.777, -5.342], [1.257, 3.779, -5.342], [-3.78, 6.297, -5.336], [-6.294, 5.037, -4.447], [-1.258, 5.033, -4.455], [-6.295, 2.52, -4.446], [-3.775, 2.516, -4.449], [1.258, 2.518, -4.449], [1.257, 5.037, -4.451], [-1.258, 2.517, -4.454], [-8.812, 2.519, -4.45], [-3.776, 5.035, -4.446], [-7.553, 2.518, -3.561], [-7.553, 5.036, -3.561], [-5.036, 2.518, -3.561], [-5.036, 5.036, -3.561], [-2.518, 2.518, -3.561], [-2.518, 5.036, -3.561], [0.0, 0.0, -3.561], [0.0, 2.518, -3.561], [0.0, 5.036, -3.561], [-7.553, 3.777, -2.67], [-7.553, 6.294, -2.67], [-5.036, 3.777, -2.67], [-5.036, 6.294, -2.67], [-2.518, 3.777, -2.67], [-5.036, 1.259, -2.67], [0.0, 1.259, -2.67], [0.0, 3.777, -2.67], [-2.518, 1.259, -2.67], [-3.777, 6.294, -1.78], [-6.294, 3.777, -1.78], [-3.777, 1.259, -1.78], [-3.777, 3.777, -1.78], [-1.259, 1.259, -1.78], [-1.259, 3.777, -1.78], [-6.294, 6.294, -1.78], [-8.812, 3.777, -1.78], [1.259, 3.777, -1.78], [-6.294, 2.518, -0.89], [-6.294, 5.036, -0.89], [-3.777, 2.518, -0.89], [-3.777, 5.036, -0.89], [-1.259, 2.518, -0.89], [-1.259, 5.036, -0.89], [-8.812, 2.518, -0.89], [1.259, 2.518, -0.89], [1.259, 5.036, -0.89], [-2.518, 5.036, 0.0], [-5.036, 2.518, 0.0], [0.0, 5.036, 0.0], [-2.518, 2.518, 0.0], [0.0, 0.0, 0.0], [0.0, 2.518, 0.0], [-5.036, 5.036, 0.0], [-7.553, 2.518, 0.0], [-7.553, 5.036, 0.0], [-2.518, 6.294, 0.89], [-5.036, 3.777, 0.89], [-2.518, 1.259, 0.89], [-2.518, 3.777, 0.89], [0.0, 1.259, 0.89], [0.0, 3.777, 0.89], [-5.036, 6.294, 0.89], [-7.553, 3.777, 0.89], [-7.553, 6.294, 0.89], [-1.259, 3.777, 1.78], [-3.777, 1.259, 1.78], [1.259, 3.777, 1.78], [-1.259, 1.259, 1.78], [-6.294, 6.294, 1.78], [-8.812, 3.777, 1.78], [-3.777, 3.777, 1.78], [-3.777, 6.294, 1.78], [-6.294, 3.777, 1.78], [-1.259, 5.036, 2.67], [-3.777, 2.518, 2.67], [1.259, 5.036, 2.67], [-1.259, 2.518, 2.67], [-8.812, 2.518, 2.67], [1.259, 2.518, 2.67], [-3.777, 5.036, 2.67], [-6.294, 2.518, 2.67], [-6.294, 5.036, 2.67], [0.0, 2.518, 3.561], [0.0, 5.036, 3.561], [-7.553, 5.036, 3.561], [0.0, 0.0, 3.561], [-5.036, 5.036, 3.561], [-7.553, 2.518, 3.561], [-2.518, 2.518, 3.561], [-2.518, 5.036, 3.561], [-5.036, 2.518, 3.561], [-7.553, 6.299, 4.443], [-0.004, 1.255, 4.444], [-7.55, 3.774, 4.441], [-0.005, 3.781, 4.449], [-2.519, 3.779, 4.457], [-2.522, 1.256, 4.453], [-5.031, 3.776, 4.451], [-5.03, 6.296, 4.448], [-2.517, 6.291, 4.458], [-8.811, 3.773, 5.323], [-1.267, 1.25, 5.343], [1.256, 3.779, 5.33], [-6.287, 6.298, 5.331], [-1.262, 3.78, 5.356], [-6.288, 3.778, 5.338], [-3.778, 3.777, 5.36], [-3.774, 6.297, 5.356], [-3.779, 1.256, 5.362], [-8.802, 5.032, 6.182], [-1.262, 2.508, 6.214], [-8.811, 2.523, 6.215], [-6.284, 5.042, 6.202], [1.252, 5.026, 6.239], [-6.296, 2.526, 6.238], [-3.791, 2.513, 6.245], [-3.776, 5.04, 6.251], [-1.256, 5.037, 6.273], [-7.544, 5.042, 7.073], [0.037, 2.502, 7.081], [-7.551, 7.536, 7.123], [-7.564, 2.541, 7.14], [-2.542, 2.513, 7.134], [-5.053, 5.045, 7.151], [-2.517, 5.036, 7.182], [-5.048, 2.538, 7.177], [0.015, 5.01, 7.197], [-7.558, 6.284, 7.898], [0.04, 1.234, 7.921], [-7.53, 3.829, 7.926], [-2.519, 3.755, 7.969], [-5.073, 6.319, 7.946], [-5.047, 3.802, 7.97], [0.021, 3.7, 7.98], [-2.483, 1.256, 8.016], [-2.565, 6.311, 8.029], [-1.081, 2.387, 9.312], [-7.756, 5.273, 9.726], [-3.775, 1.368, 9.831], [-4.042, 6.463, 9.79], [-9.026, 2.809, 9.925], [-2.905, 4.06, 10.076], [-5.51, 3.86, 10.134], [1.532, 4.858, 11.653], [0.289, 2.314, 11.664], [-6.16, 5.982, 11.907], [-1.153, 4.732, 12.058], [-2.379, 2.17, 12.053], [-7.421, 3.458, 12.021], [-5.074, 2.096, 12.302], [-3.895, 4.586, 12.409], [-9.455, 3.054, 13.812], [-8.188, 5.595, 13.762], [-4.599, 6.698, 14.172], [0.452, 5.445, 14.236], [-5.879, 4.182, 14.199], [-0.804, 2.921, 14.232], [-3.516, 2.817, 14.533], [-2.233, 5.328, 14.599], [-6.616, 6.254, 16.03], [-7.865, 3.794, 16.049], [-0.485, 1.135, 16.387], [-4.282, 4.888, 16.363], [-5.553, 2.369, 16.382], [0.768, 3.65, 16.401], [-3.209, 0.98, 16.751], [-1.924, 3.553, 16.743], [-6.284, 4.497, 18.172], [-7.542, 1.966, 18.305], [-3.958, 3.072, 18.577], [-8.972, 4.379, 18.574], [-2.751, 5.575, 18.562], [-7.717, 6.916, 18.548], [-0.376, 4.252, 19.018], [-1.589, 1.725, 18.962]]}}], "notes_on_the_results": {"notes": ["the search could add or remove atoms at the chemical potentials given, as if from a reservoir, and the interface energy includes what that gained; had the two crystals been their only source, with pure elements left over, the same cells would give 3.89 J/m², or less if those elements reacted in turn"]}, "run_times": ["structure search with the learned potential PET-MAD (226 atoms): 1,842 s on 16 vCPUs (AMD EPYC).", "r²SCAN relaxation in our DFT code (226 atoms): 718 s on 16 vCPUs (Intel Xeon).", "r²SCAN single point in our DFT code (226 atoms): 2,000 s on 16 vCPUs (Intel Xeon)."]}